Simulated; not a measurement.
{"material": "amorphous Ti₄₈Ta₂₅Hf₇Te₂₀ oxide", "nominal_atomic_percent": {"Hf": 2.24, "O": 68.0, "Ta": 8.0, "Te": 6.4, "Ti": 15.36}, "how_its_cells_were_made": "The learned potential PET-MAD-S 1.6 cooled 6 melts of about 100 atoms (starting temperature 4000 to 4300 K) at 87 to 94 K/ps, with its pressure corrected to DFT's, to 45% of their starting temperature, and then to 300 K in a few ps. VASP, in r²SCAN+rVV10 without spin, then relaxed each glass's atoms and volume at 0 K. Springs kept the hot anions from pairing. So fast a quench leaves more disorder than a real glass has, and the composition may really crystallise or unmix.", "cells": 6, "density": {"method": "The volume that VASP's r²SCAN+rVV10 gave after the learned potential's quench.", "known_error": "It was 4% from the measured density (root mean square) in 45 oxide glasses and dense films.", "g_per_cm3": 5.56}, "thermal_conductivity": {"method": "Calculated by the harmonic theory of Allen and Feldman, in r²SCAN+rVV10 without spin, by our plane-wave PAW DFT code. That relaxed each cell's atoms again at its volume, to 0.003 eV/Å, and found its force constants by perturbation theory, at 500 eV and Γ. They were interpolated to 4×4×4 wavevectors, with the long-ranged forces of the Born charges. A mode's diffusivity sums its couplings to the others by the heat flux, and we gave that sum's delta function a Gaussian's standard deviation of 1.1 to 1.2 meV, which is four spacings of the lower half of the modes. The modes have Bose–Einstein statistics, and the structure is frozen at every temperature. Anharmonicity, the long free paths of sound waves, any electrons' heat and a film's interfaces are left out.", "known_error": "It usually reads low, and it failed its check on films. For about 55 bulk oxide glasses at room temperature, it gave a median 0.8 of the measured value, and 0.65 to 1.1 for eight in ten. About a quarter of those were measured as diffusivities, which we multiplied by our own heat capacities. For 19 oxide and nitride films the median was 0.8 too, but that range was 0.5 to 1.6, and it predicted the changes between one laboratory's films no better than assuming none. In–Zn and In–Ga–Zn oxides read 0.45 to 0.75, and no oxide of Hf or Zr could be checked. Other temperatures are nearly unchecked, and the cold values can be much lower still, as Si₃N₄'s was at 100 K.", "numerical_tests": "In tests on three to fourteen oxide cells each, other k-points, a higher cutoff or HSE06 moved the value at 300 K by under 2%. Twice the atoms moved Al₂O₃'s by 2%, and SiO₂'s by −1 ± 8%. VASP's force constants, with our own sum, agreed within 3% in two cells.", "cautions": ["Some of these results are doubtful; see the notes after them."], "at_300_k_w_per_m_k": 0.726, "its_standard_error_over_the_cells": 0.02, "by_cell_at_300_k_w_per_m_k": {"1": 0.785, "2": 0.737, "3": 0.802, "4": 0.699, "5": 0.682, "6": 0.648}, "thermal_diffusivity_at_300_k_mm2_per_s": 0.317, "by_temperature_w_per_m_k": {"100 K": 0.36, "150 K": 0.497, "200 K": 0.597, "250 K": 0.671, "300 K": 0.726, "400 K": 0.797, "500 K": 0.838, "600 K": 0.864}, "notes_on_the_results": {"cautions": ["In cells 1 and 4, some interpolated modes away from Γ are imaginary, and are left out."]}}, "minimum_thermal_conductivity": {"method": "Cahill and Pohl's formula, for comparison, with the speeds of sound from Voigt's averages of VASP's r²SCAN+rVV10 elastic constants. For those a learned potential proposed how the ions follow a strain.", "known_error": "For about 75 oxides and nitrides, the value at 300 K was a median 1.0 times the measured one, and 0.7 to 1.6 for eight in ten. Such cells' Young's moduli average about a fifth under the measured ones, so the speeds are probably a tenth low.", "longitudinal_and_transverse_speeds_km_per_s": [4.21, 2.39], "at_300_k_w_per_m_k": 0.82, "at_high_temperature_w_per_m_k": 0.88}, "thermodynamics": {"method": "Our harmonic sums over the same r²SCAN+rVV10 modes of our DFT code, at constant volume.", "known_error": "They weren't checked against measurements. They leave out anharmonicity, expansion, the glass transition and the configurational entropy.", "heat_capacity_j_per_g_k": {"100 K": 0.172, "150 K": 0.257, "200 K": 0.324, "250 K": 0.374, "300 K": 0.412, "400 K": 0.462, "500 K": 0.491, "600 K": 0.509}, "vibrational_entropy_at_300_k_j_per_k_and_mole_of_atoms": 19.7, "zero_point_energy_mev_per_atom": 71.2}, "vibrations": {"method": "Our sums over the same harmonic r²SCAN+rVV10 modes and Allen–Feldman diffusivities of our DFT code, with the cells pooled. A participation ratio is 1 where all atoms share a mode's energy equally.", "known_error": "They weren't checked against measurements. In four cells of various glasses, VASP's wavenumbers agreed within about 5 cm⁻¹ (root mean square). So small a cell describes the lowest band poorly, and overstates a localised mode's participation ratio.", "columns": ["per cent of the modes", "their mean diffusivity in mm²/s", "per cent of the conductivity at 300 K", "their mean participation ratio at Γ", "per cent of the infrared intensity at Γ, by the Born charges of every cell"], "by_wavenumber_per_cm": {"0 to 50": [2.2, 0.713, 6.8, 0.2, 0.1], "50 to 100": [7.7, 0.44, 14.4, 0.24, 0.7], "100 to 150": [8.4, 0.354, 12.3, 0.33, 1.7], "150 to 200": [8.6, 0.326, 11.3, 0.42, 3.1], "200 to 250": [8.8, 0.321, 10.9, 0.43, 4.4], "250 to 300": [8.3, 0.318, 9.7, 0.42, 6.3], "300 to 350": [7.4, 0.278, 7.2, 0.39, 7.4], "350 to 400": [6.7, 0.26, 5.8, 0.36, 8.4], "400 to 450": [6.3, 0.229, 4.4, 0.31, 7.3], "450 to 500": [5.5, 0.203, 3.2, 0.27, 7.5], "500 to 550": [4.9, 0.221, 2.8, 0.25, 9.8], "550 to 600": [4.5, 0.234, 2.5, 0.24, 10.3], "600 to 650": [4.6, 0.257, 2.5, 0.26, 11.2], "650 to 700": [4.4, 0.235, 2.0, 0.25, 9.4], "700 to 750": [2.3, 0.237, 0.9, 0.2, 3.5], "750 to 800": [2.6, 0.313, 1.2, 0.24, 3.0], "800 to 850": [2.5, 0.35, 1.1, 0.23, 2.2], "850 to 900": [2.1, 0.283, 0.7, 0.17, 2.1], "900 to 950": [1.6, 0.191, 0.3, 0.12, 1.1], "950 to 1000": [0.6, 0.065, 0.0, 0.07, 0.3]}}, "dielectric_response": {"method": "Perturbation theory in r²SCAN+rVV10 by our DFT code, on a shifted 2×2×2 mesh, with the ions' part from the harmonic modes at Γ. One soft mode can dominate that part in a cell, so these are medians over every cell.", "known_error": "These weren't themselves checked against measurements. In 356 oxide cells both constants were a median 2% above those of a method in VASP, whose static constant erred by about 25% against measured oxides. That one was 1.6 to 1.8 times too high for five of nine films with much La or Zr, and only 0.4 to 0.6 of the four highest measured constants, those of Nb₂O₅, SrTa₂O₆, LaLuO₃ and a bismuth borate.", "electronic_dielectric_constant": 4.7, "static_dielectric_constant": 21.9, "mean_born_charges_e": {"Hf": 5.45, "O": -2.46, "Ta": 6.39, "Te": 4.31, "Ti": 5.0}}, "run_times": ["r²SCAN+rVV10 relaxation, perturbation theory with a field and Allen–Feldman sums in our DFT code, 6 runs (97 to 100 atoms): 544 to 851 s each on 16 vCPUs (AMD EPYC)."]}